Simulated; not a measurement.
{"material": "amorphous P₀.₈Al₀.₂O₁.₆₇N₀.₄₂ on GaN", "family": "amorphous insulators on GaN and silicon carbide", "design": {"channel": "GaN", "host": "P", "guest": "Al", "share": 0.2, "nitrogen": 0.2}, "what": "one cell of amorphous P₀.₈Al₀.₂O₁.₆₇N₀.₄₂", "formula": "Al7N15O58P28", "method": "Quenched from the melt with the learned potential PET-MAD, which also gave the vibrations, and relaxed with its cell in r²SCAN (our DFT code). The gap with vibrations is from one snapshot, so its difference from the gap at rest is noisy. A gap is at Γ. It passes over one filled level for every 20 anions, and up to as many empty ones that are spread over fewer than ten atoms. The optical permittivity is from r²SCAN in VASP.", "check_against_measurements": {"summary": "Barriers for holes were compared with 18 photoemission values from three groups, mostly of simple oxides on GaN. A change of insulator within one group's values was 0.63 eV off, against 1.03 eV for predicting no change, but among the metal oxides alone it was hardly better than predicting no change. Barriers for electrons failed the same check (1.6 eV off, no better than no change), and oxynitrides, the interface's own dipole and the other properties are unchecked.", "properties": {"barrier for holes": {"bar": "missed, with an error in a change of 0.63 eV, where 0.5 was allowed and predicting no change gives 1.03", "least_change_taken_as_resolved": "0.65 eV"}}, "failed": {"barrier for electrons": "an error in a change of 1.63 eV, against a bar of 0.50 and 1.60 for predicting no change"}}, "known_limit": "Against 12 measured cases on GaN and SiC, ten of this method's conduction edges were within about 0.8 eV, as often high as low. MgO's was about 3 eV too low, and that of an oxide of Al and Ti 1.5 eV too high. So a change in the barrier for electrons between insulators was no better than predicting none.", "caveats": ["By our own rule, a cell is partly crystallised if its cations' strongest Bragg peak is over half a perfect crystal's. Glassy ones have 0.15 to 0.4 of it, and some lie between.", "The hybrid's gaps of these glasses can miss those of real films by about 2 eV either way. Silica's is 9.9 eV against a measured 8.9 (Afanas'ev and Stesmans, 2000), and MgO's barriers on GaN are 2.3 eV for holes and 0.1 for electrons, against a measured 1.2 and 2.8 (Supardan and colleagues, 2019)."], "quench_ps": 13.8, "partly_crystallised": false, "density_g_cm3": 2.12, "optical_permittivity_zz": 2.318, "gap_ev": {"r2scan": 5.03, "hse06": 6.063, "dielectric_dependent_pbe0": 8.663, "dielectric_dependent_pbe0_with_vibrations": 8.3}, "cations": {"Al": {"anions_around": 4.286, "median_bond_angstrom": 1.77}, "P": {"anions_around": 3.964, "median_bond_angstrom": 1.554}}, "largest_force_left_ev_angstrom": 0.065, "structure_from_learned_potential": {"lattice_angstrom": [[12.042, 0.0, 0.0], [0.0, 12.042, 0.0], [0.0, 0.0, 12.042]], "sites_fractional": [["P", 0.8383, 0.4952, 0.9729], ["O", 0.7438, 0.0738, 0.7707], ["N", 0.0865, 0.8283, 0.3735], ["P", 0.0759, 0.7882, 0.5104], ["P", 0.2598, 0.8064, 0.8025], ["P", 0.7646, 0.6292, 0.7982], ["O", 0.3428, 0.0735, 0.2134], ["P", 0.3223, 0.5814, 0.8758], ["P", 0.364, 0.9441, 0.2133], ["O", 0.2233, 0.7, 0.2435], ["Al", 0.0137, 0.8944, 0.8622], ["N", 0.5177, 0.6364, 0.3822], ["O", 0.4903, 0.7903, 0.0263], ["P", 0.924, 0.3783, 0.3118], ["P", 0.2996, 0.771, 0.5664], ["P", 0.5798, 0.065, 0.9923], ["O", 0.9723, 0.3639, 0.787], ["O", 0.2845, 0.4677, 0.8795], ["P", 0.5315, 0.7331, 0.4732], ["O", 0.6836, 0.0026, 0.0038], ["O", 0.0725, 0.1068, 0.1374], ["O", 0.6506, 0.3288, 0.2161], ["O", 0.5085, 0.3929, 0.0555], ["P", 0.985, 0.3852, 0.6651], ["O", 0.6323, 0.624, 0.7707], ["O", 0.0656, 0.8854, 0.5818], ["Al", 0.0604, 0.1794, 0.274], ["N", 0.1953, 0.7206, 0.5137], ["O", 0.9058, 0.3912, 0.983], ["N", 0.3372, 0.8505, 0.8916], ["N", 0.713, 0.4495, 0.0477], ["O", 0.8057, 0.5229, 0.5102], ["O", 0.5616, 0.154, 0.0846], ["O", 0.8229, 0.4554, 0.232], ["P", 0.825, 0.9107, 0.1539], ["O", 0.5653, 0.6994, 0.5842], ["O", 0.4368, 0.5967, 0.805], ["N", 0.5671, 0.5998, 0.0015], ["O", 0.4113, 0.2675, 0.2267], ["P", 0.0211, 0.9179, 0.2932], ["O", 0.3535, 0.6315, 0.9959], ["O", 0.673, 0.365, 0.5296], ["N", 0.8769, 0.6058, 0.0319], ["O", 0.0351, 0.9886, 0.9723], ["P", 0.8633, 0.7285, 0.987], ["O", 0.6296, 0.2411, 0.7124], ["N", 0.9566, 0.2794, 0.2424], ["O", 0.4838, 0.9317, 0.25], ["O", 0.2843, 0.8963, 0.309], ["Al", 0.6115, 0.8698, 0.2818], ["O", 0.4539, 0.6391, 0.1758], ["O", 0.1414, 0.8481, 0.8028], ["Al", 0.5643, 0.3261, 0.6169], ["O", 0.9128, 0.9506, 0.7774], ["O", 0.9795, 0.7046, 0.5109], ["P", 0.6839, 0.1807, 0.8081], ["N", 0.815, 0.8138, 0.073], ["O", 0.2474, 0.3325, 0.4665], ["O", 0.3972, 0.7806, 0.4852], ["O", 0.9409, 0.1765, 0.9938], ["N", 0.3238, 0.8919, 0.104], ["O", 0.9344, 0.1569, 0.7784], ["P", 0.5878, 0.472, 0.9977], ["N", 0.3238, 0.8112, 0.6842], ["O", 0.3537, 0.1636, 0.3963], ["O", 0.8252, 0.3402, 0.403], ["O", 0.5748, 0.4428, 0.8688], ["O", 0.6254, 0.5287, 0.2321], ["P", 0.142, 0.2611, 0.5185], ["P", 0.4689, 0.6675, 0.048], ["P", 0.3246, 0.1884, 0.2719], ["P", 0.3987, 0.8965, 0.9941], ["N", 0.0833, 0.3204, 0.613], ["O", 0.0194, 0.0357, 0.3271], ["Al", 0.5316, 0.2766, 0.1452], ["P", 0.5449, 0.531, 0.7749], ["O", 0.9928, 0.5101, 0.6434], ["P", 0.8752, 0.0604, 0.721], ["O", 0.7232, 0.9413, 0.2234], ["P", 0.5591, 0.6378, 0.2618], ["O", 0.532, 0.4624, 0.6741], ["O", 0.8657, 0.3482, 0.609], ["O", 0.7708, 0.7273, 0.8835], ["Al", 0.9082, 0.2671, 0.8816], ["O", 0.2444, 0.6692, 0.8233], ["O", 0.0783, 0.2077, 0.4274], ["P", 0.1858, 0.8087, 0.277], ["O", 0.2373, 0.1756, 0.5682], ["N", 0.443, 0.2708, 0.561], ["O", 0.6283, 0.736, 0.2227], ["O", 0.9078, 0.8696, 0.257], ["O", 0.9871, 0.4671, 0.3673], ["O", 0.8673, 0.0588, 0.6001], ["O", 0.9672, 0.771, 0.927], ["P", 0.9891, 0.0771, 0.0498], ["O", 0.5898, 0.8362, 0.4224], ["O", 0.2082, 0.2238, 0.2545], ["O", 0.8202, 0.6626, 0.6911], ["P", 0.7923, 0.3972, 0.5123], ["P", 0.7094, 0.4356, 0.1856], ["Al", 0.9035, 0.6055, 0.5821], ["N", 0.794, 0.5143, 0.8488], ["N", 0.4671, 0.0017, 0.9762], ["O", 0.884, 0.02, 0.1168], ["O", 0.5834, 0.1444, 0.8816], ["O", 0.7587, 0.2583, 0.8726], ["O", 0.1085, 0.8855, 0.1964], ["P", 0.3368, 0.2409, 0.5071]]}, "structure_after_r2scan": {"lattice_angstrom": [[11.844, -0.182, 0.149], [-0.182, 11.796, -0.12], [0.149, -0.12, 12.305]], "sites_fractional": [["P", 0.8376, 0.4949, 0.9698], ["O", 0.7527, 0.0648, 0.7583], ["N", 0.0684, 0.8354, 0.3788], ["P", 0.0763, 0.8161, 0.5178], ["P", 0.2622, 0.7994, 0.8076], ["P", 0.755, 0.6338, 0.8119], ["O", 0.3059, 0.0487, 0.2221], ["P", 0.3069, 0.5688, 0.8847], ["P", 0.3507, 0.9237, 0.2146], ["O", 0.1733, 0.6763, 0.2442], ["Al", 0.0159, 0.8972, 0.8636], ["N", 0.5099, 0.6328, 0.3756], ["O", 0.4914, 0.7797, 0.0218], ["P", 0.9272, 0.4, 0.3064], ["P", 0.2983, 0.7699, 0.5704], ["P", 0.5943, 0.0487, 0.9858], ["O", 0.9807, 0.3687, 0.7776], ["O", 0.2572, 0.4561, 0.8902], ["P", 0.5333, 0.7287, 0.4688], ["O", 0.6902, 0.973, 0.9796], ["O", 0.0694, 0.1172, 0.1365], ["O", 0.6536, 0.3246, 0.2158], ["O", 0.508, 0.3684, 0.0543], ["P", 0.9969, 0.4058, 0.6627], ["O", 0.6219, 0.6191, 0.7807], ["O", 0.0915, 0.9246, 0.5751], ["Al", 0.0638, 0.198, 0.2717], ["N", 0.1889, 0.7379, 0.5125], ["O", 0.9098, 0.3936, 0.9716], ["N", 0.3443, 0.8497, 0.8909], ["N", 0.7124, 0.4426, 0.0458], ["O", 0.8141, 0.5395, 0.5219], ["O", 0.6079, 0.1462, 0.0717], ["O", 0.8201, 0.4684, 0.2283], ["P", 0.8219, 0.9234, 0.1571], ["O", 0.5766, 0.6908, 0.5711], ["O", 0.4252, 0.5756, 0.8146], ["N", 0.5572, 0.5833, 0.0039], ["O", 0.4262, 0.2268, 0.2164], ["P", 0.019, 0.9323, 0.2992], ["O", 0.3422, 0.6227, 0.0011], ["O", 0.6847, 0.3689, 0.5414], ["N", 0.8761, 0.6061, 0.0326], ["O", 0.0338, 0.9913, 0.9749], ["P", 0.8614, 0.731, 0.9936], ["O", 0.6294, 0.2275, 0.7103], ["N", 0.9593, 0.2961, 0.2402], ["O", 0.4712, 0.9302, 0.2538], ["O", 0.2765, 0.8614, 0.3064], ["Al", 0.6028, 0.8729, 0.2801], ["O", 0.4434, 0.6347, 0.1752], ["O", 0.1455, 0.8476, 0.8072], ["Al", 0.5703, 0.3152, 0.6173], ["O", 0.9244, 0.9465, 0.7701], ["O", 0.9715, 0.7413, 0.543], ["P", 0.688, 0.169, 0.8003], ["N", 0.8289, 0.8151, 0.0882], ["O", 0.2713, 0.3424, 0.4598], ["O", 0.4008, 0.7749, 0.4923], ["O", 0.9497, 0.1844, 0.9857], ["N", 0.3191, 0.8687, 0.1042], ["O", 0.946, 0.1563, 0.7733], ["P", 0.5846, 0.4554, 0.9981], ["N", 0.3243, 0.794, 0.6894], ["O", 0.3496, 0.1536, 0.3909], ["O", 0.8289, 0.3613, 0.4012], ["O", 0.5717, 0.4267, 0.871], ["O", 0.616, 0.526, 0.2214], ["P", 0.1523, 0.2863, 0.5118], ["P", 0.4612, 0.6563, 0.0491], ["P", 0.3229, 0.1721, 0.2689], ["P", 0.4005, 0.8862, 0.9992], ["N", 0.1056, 0.361, 0.6042], ["O", 0.0395, 0.0524, 0.3308], ["Al", 0.5467, 0.2552, 0.1389], ["P", 0.5378, 0.5164, 0.7834], ["O", 0.994, 0.5352, 0.657], ["P", 0.8885, 0.0562, 0.7143], ["O", 0.7104, 0.9516, 0.215], ["P", 0.5512, 0.6359, 0.2567], ["O", 0.527, 0.448, 0.6821], ["O", 0.8844, 0.359, 0.5986], ["O", 0.7564, 0.7281, 0.9037], ["Al", 0.9156, 0.2692, 0.8724], ["O", 0.2373, 0.6623, 0.8333], ["O", 0.0796, 0.2417, 0.4232], ["P", 0.1596, 0.792, 0.2799], ["O", 0.2326, 0.187, 0.5593], ["N", 0.4565, 0.2522, 0.5488], ["O", 0.6216, 0.7378, 0.2179], ["O", 0.8955, 0.9044, 0.2679], ["O", 0.9898, 0.4977, 0.3528], ["O", 0.8864, 0.0543, 0.5959], ["O", 0.961, 0.7728, 0.9227], ["P", 0.9892, 0.0867, 0.0477], ["O", 0.5896, 0.8361, 0.4173], ["O", 0.2165, 0.2315, 0.2522], ["O", 0.8116, 0.6785, 0.7101], ["P", 0.8027, 0.4111, 0.5151], ["P", 0.7084, 0.4361, 0.1819], ["Al", 0.9006, 0.629, 0.603], ["N", 0.7891, 0.5156, 0.8515], ["N", 0.4697, 0.9989, 0.0025], ["O", 0.8751, 0.0356, 0.1116], ["O", 0.5882, 0.1216, 0.8735], ["O", 0.7628, 0.2515, 0.8637], ["O", 0.0971, 0.8816, 0.2021], ["P", 0.3444, 0.2377, 0.4986]]}, "run_times": ["r²SCAN and HSE06 on the channel's crystal in our DFT code (4 atoms): 11 s on 16 vCPUs (Intel Xeon).", "melt, quench and vibrations of the glass with PET-MAD, 6 runs (108 atoms): 1,962 to 2,296 s each on 4 vCPUs (AMD EPYC).", "r²SCAN relaxation of the glass in our DFT code, 6 runs (108 atoms): 320 to 1,311 s each on 16 vCPUs (AMD EPYC, Intel Xeon).", "levels of the glass in our DFT code, once with HSE06 and twice with dielectric-dependent PBE0, 6 runs (108 atoms): 285 to 756 s each on 16 vCPUs (Intel Xeon).", "melt and quench of the insulator on the channel with PET-MAD, 10 runs (300 atoms): 749 to 3,875 s each on 16 vCPUs (AMD EPYC, Intel Xeon).", "r²SCAN relaxation of the stack in our DFT code, 10 runs (390 atoms): 839 to 1,822 s each on 16 vCPUs (Intel Xeon)."]}